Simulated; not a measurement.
{"material": "amorphous SiO₂/largely crystalline HfO₂ with an oxide layer of 75% Ba and 25% Sc", "family": "dipole layers between amorphous silica and largely crystalline hafnia", "design": {"dopant": "Ba", "codopant": "Sc", "share": 25}, "added_cations_1e14_per_cm2": {"Ba": 5.44, "Sc": 1.81}, "method": "Learned potentials made this structure. NEP89 quenched the two films, and PET-MAD relaxed them, and then, with every mass set to 25 u, melted the middle of the stack at 5000 K, held it at 3200 K for 4.5 ps, cooled it to 1400 K in 9 ps and then to 100 K, and relaxed it. r²SCAN at 500 eV (PAW, Γ point, dipole correction) then relaxed it for up to 12 steps, towards 0.12 eV/Å. Atoms tagged 0 stayed where the potentials put them, and those tagged 2 moved as one body. The undoped stacks' and crystalline oxides' values were calculated beforehand in the DFT code, with the same PAW files. A threshold shift is the vacuum step of a blank, which is the same stack with a layer of HfO₂, less this stack's.", "check_against_measurements": "This method missed its check: for six elements, differences between mean shifts were 0.32 V off, where 0.25 was allowed and predicting no change gives 0.44. That supports a large change's direction, and not its size. The other quantities are unchecked. No measured shift was compared for Ba. Measured with Sc alone, in other stacks: −0.05 V for a whole film of its oxide, with fixed charge taken out (Adachi et al., ECS Transactions 11(4), 157, 2007).", "limits": "There is no silicon channel, gate metal or fixed charge, and the layer was put at the interface by hand. The potentials have no explicit long-range electrostatics. PET-MAD's energies favour large dipoles more than r²SCAN's do, so it probably exaggerates differences between layers. The slab's free faces can set its gap. The melt's height is fixed by an assumed volume for each oxide, which the added thickness mostly repeats.", "note": "This is one small glass. Its step scatters from glass to glass by 0.6 to 1.2 V, depending on the layer, so only the mean of many is a prediction. A state's shares are as the DFT code divides it among the atoms, and another division would give other shares.", "zero_of_the_shifts": "The blank only adds HfO₂ to HfO₂, which should shift nothing, yet its vacuum step lies 0.26 ± 0.05 V from that of the stack with no layer, for an unknown cause. So the zero of these shifts is unsure by about that much, and those from the blank were mostly more negative than the measured ones.", "threshold_shift_of_all_cells_V": {"mean": -1.13, "standard_error": 0.088, "cells": 126, "mean_from_the_stack_with_no_layer": -0.873}, "r2SCAN": {"vacuum_step_hafnia_less_silica_eV": -0.45, "slab_gap_eV": 4.11, "highest_filled_state_shares": {"O": 0.95, "Si": 0.0, "Hf": 0.05, "Ba": 0.0, "Sc": 0.0}, "lowest_empty_state_shares": {"O": 0.44, "Si": 0.03, "Hf": 0.06, "Ba": 0.19, "Sc": 0.29}, "threshold_shift_V": -0.324, "largest_force_left_eV_per_angstrom": 0.1, "dopants": {"Ba": {"effective_coordination_number": 5.92, "oxygen_bond_angstrom": 2.705, "share_of_its_oxygens_on_Si": 0.61, "share_of_its_oxygens_on_Hf": 0.45}, "Sc": {"effective_coordination_number": 4.52, "oxygen_bond_angstrom": 2.052, "share_of_its_oxygens_on_Si": 0.78, "share_of_its_oxygens_on_Hf": 0.22}}, "Si_O_Si_bridges": 41, "oxygens_on_one_Si": 14, "O_O_bonds": 0}, "structure_from_the_learned_potentials": {"cell_angstrom": [10.5, 10.5, 29.0], "elements": "O O O O O O Si O O O O Si O Si O O O O O O Si Si O O O Si O O Si Si O O Si O O O Si Si O O O Si O Si O Si O O O O O Si Si Si O O Si Si O Si O Si O Si O O O Si O O O Si O O O Hf O O O Hf Hf Hf O O O Hf Hf O O O O O O O O O O O Hf O O Hf O Hf O Hf O O Hf Hf O O Hf O O Hf Hf Hf O O O O O Hf Hf Hf O O O O O O Hf O O O Hf Hf O O Hf Hf O O Ba Sc O Ba Ba Ba O O O Ba O Ba O Sc O O O", "tags": "10001101011011010100010001101011110100110100101110011000110110110010001012112222121121221212222111111221211221212112211222212111121221121112221211111111111111111", "positions_angstrom": [[0.171, 4.966, 12.917], [0.661, 9.747, 7.987], [6.392, 0.08, 5.722], [7.056, 6.276, 7.612], [8.408, 0.57, 11.606], [4.871, 3.619, 11.558], [3.548, 4.322, 8.234], [1.014, 9.534, 15.292], [1.014, 5.761, 5.364], [1.999, 9.0, 10.254], [7.724, 9.181, 13.431], [2.032, 4.522, 5.663], [4.836, 8.044, 9.594], [5.913, 9.305, 9.61], [0.21, 8.219, 5.869], [8.707, 1.949, 9.232], [8.786, 9.761, 6.712], [3.668, 5.556, 9.248], [6.623, 9.384, 8.137], [3.448, 2.837, 8.881], [7.683, 5.137, 8.543], [1.568, 7.796, 11.242], [4.848, 4.446, 7.265], [6.923, 8.059, 5.787], [3.56, 4.6, 5.011], [10.35, 6.013, 9.342], [6.629, 4.496, 9.561], [0.083, 6.417, 7.776], [1.601, 10.197, 9.294], [8.781, 2.547, 7.737], [6.935, 9.021, 10.895], [2.974, 6.912, 11.263], [1.645, 1.337, 11.825], [3.21, 1.048, 12.042], [0.452, 0.403, 5.609], [9.521, 2.948, 11.53], [10.4, 6.648, 6.166], [6.131, 1.59, 6.29], [0.461, 4.674, 10.123], [9.971, 6.647, 15.058], [1.228, 3.154, 5.214], [0.285, 3.962, 11.591], [7.602, 1.926, 6.849], [0.953, 1.858, 6.175], [0.337, 7.174, 10.32], [5.069, 4.354, 5.658], [8.75, 5.896, 9.54], [5.36, 0.27, 9.908], [6.974, 2.614, 11.172], [2.431, 1.623, 6.785], [10.278, 2.245, 7.229], [0.617, 0.524, 14.74], [8.394, 1.982, 10.806], [3.51, 1.493, 7.977], [5.62, 2.829, 5.338], [5.017, 1.381, 7.443], [7.215, 10.043, 12.206], [6.243, 4.486, 11.21], [8.871, 6.285, 5.679], [4.277, 6.674, 10.273], [1.038, 0.848, 10.36], [7.275, 6.494, 6.02], [5.404, 6.033, 11.218], [0.375, 5.353, 14.625], [2.263, 4.556, 7.275], [8.531, 4.134, 7.605], [7.308, 4.892, 12.361], [10.399, 9.663, 6.542], [6.222, 5.468, 5.266], [3.064, 0.186, 8.786], [1.014, 8.033, 12.674], [7.186, 9.444, 6.601], [7.583, 1.446, 20.303], [4.006, 10.19, 23.976], [3.917, 1.274, 20.281], [9.216, 7.971, 19.795], [9.242, 2.543, 21.975], [7.502, 7.749, 23.931], [7.508, 10.192, 23.979], [5.753, 3.79, 23.559], [5.811, 2.758, 19.832], [7.505, 1.132, 22.454], [0.415, 9.076, 20.229], [9.239, 3.988, 18.197], [4.004, 2.497, 23.926], [0.421, 2.59, 16.646], [4.008, 6.377, 22.453], [9.255, 0.013, 22.165], [2.401, 9.412, 18.632], [4.003, 4.94, 23.984], [0.428, 1.309, 20.37], [2.248, 2.536, 21.974], [0.508, 4.936, 23.989], [9.25, 7.79, 21.973], [5.757, 0.014, 22.162], [7.587, 6.573, 20.342], [1.549, 6.86, 17.972], [5.071, 9.192, 18.545], [2.272, 2.776, 19.841], [7.628, 9.03, 19.494], [10.024, 9.069, 17.761], [5.758, 9.042, 23.551], [5.751, 2.54, 21.971], [2.106, 7.802, 19.816], [7.503, 4.941, 23.988], [7.55, 5.258, 18.656], [4.22, 0.792, 16.439], [0.498, 2.494, 23.929], [9.252, 3.791, 23.563], [3.978, 0.292, 18.379], [5.757, 5.261, 22.169], [7.507, 3.938, 20.154], [7.505, 6.38, 22.459], [2.079, 1.436, 18.294], [6.169, 3.887, 17.94], [2.259, 9.039, 23.552], [0.509, 6.374, 22.456], [9.201, 2.599, 19.856], [3.942, 7.001, 20.168], [2.264, 7.786, 21.967], [7.498, 2.498, 23.932], [4.012, 7.747, 23.924], [9.256, 5.264, 22.176], [0.637, 10.492, 18.811], [4.005, 1.128, 22.451], [0.32, 5.251, 18.683], [0.531, 6.515, 20.324], [5.709, 1.43, 18.367], [0.52, 3.855, 20.137], [0.514, 7.745, 23.923], [6.9, 1.788, 15.649], [2.257, 5.258, 22.166], [9.256, 9.043, 23.556], [1.556, 3.933, 17.733], [9.825, 1.474, 18.069], [0.506, 10.186, 23.982], [5.905, 7.87, 19.722], [5.407, 2.5, 16.523], [3.955, 3.772, 19.576], [2.253, 0.01, 22.163], [0.504, 1.126, 22.456], [2.254, 3.79, 23.559], [10.265, 3.994, 15.344], [5.758, 7.789, 21.967], [8.108, 2.943, 13.896], [0.443, 7.911, 16.344], [1.667, 1.606, 15.438], [7.74, 10.334, 17.053], [8.797, 7.176, 12.432], [3.59, 4.915, 13.289], [4.617, 3.904, 15.429], [6.122, 6.615, 18.199], [5.902, 0.421, 12.648], [3.85, 5.482, 17.365], [1.555, 2.997, 11.888], [3.787, 10.241, 14.171], [9.737, 1.13, 15.327], [5.053, 1.618, 11.258], [0.848, 0.681, 13.108], [1.877, 5.672, 15.051], [9.214, 6.533, 18.302]]}, "structure_after_r2SCAN": {"cell_angstrom": [10.5, 10.5, 29.0], "elements": "O O O O O O Si O O O O Si O Si O O O O O O Si Si O O O Si O O Si Si O O Si O O O Si Si O O O Si O Si O Si O O O O O Si Si Si O O Si Si O Si O Si O Si O O O Si O O O Si O O O Hf O O O Hf Hf Hf O O O Hf Hf O O O O O O O O O O O Hf O O Hf O Hf O Hf O O Hf Hf O O Hf O O Hf Hf Hf O O O O O Hf Hf Hf O O O O O O Hf O O O Hf Hf O O Hf Hf O O Ba Sc O Ba Ba Ba O O O Ba O Ba O Sc O O O", "tags": "10001101011011010100010001101011110100110100101110011000110110110010001012112222121121221212222111111221211221212112211222212111121221121112221211111111111111111", "positions_angstrom": [[0.11, 4.984, 12.64], [0.661, 9.747, 7.987], [6.392, 0.08, 5.722], [7.056, 6.276, 7.612], [8.289, 0.488, 11.553], [4.802, 3.631, 11.428], [3.548, 4.322, 8.234], [0.779, 9.515, 14.984], [1.014, 5.761, 5.364], [1.898, 9.044, 10.255], [7.633, 9.128, 13.418], [2.032, 4.522, 5.663], [4.785, 8.071, 9.496], [5.884, 9.305, 9.58], [0.21, 8.219, 5.869], [8.648, 1.921, 9.215], [8.786, 9.761, 6.712], [3.614, 5.573, 9.229], [6.623, 9.384, 8.137], [3.448, 2.837, 8.881], [7.683, 5.137, 8.543], [1.583, 7.789, 11.209], [4.848, 4.446, 7.265], [6.923, 8.059, 5.787], [3.56, 4.6, 5.011], [10.339, 5.971, 9.31], [6.624, 4.438, 9.5], [0.083, 6.417, 7.776], [1.585, 10.219, 9.237], [8.781, 2.547, 7.737], [6.862, 8.94, 10.874], [3.028, 6.991, 11.222], [1.56, 1.316, 11.605], [3.104, 1.002, 11.839], [0.452, 0.403, 5.609], [9.417, 2.876, 11.5], [10.4, 6.648, 6.166], [6.131, 1.59, 6.29], [0.369, 4.545, 9.943], [9.631, 6.541, 14.641], [1.228, 3.154, 5.214], [0.167, 3.881, 11.424], [7.602, 1.926, 6.849], [0.953, 1.858, 6.175], [0.386, 7.048, 10.357], [5.069, 4.354, 5.658], [8.733, 5.928, 9.535], [5.365, 0.278, 9.869], [6.891, 2.569, 11.163], [2.431, 1.623, 6.785], [10.278, 2.245, 7.229], [0.397, 0.447, 14.305], [8.29, 1.909, 10.783], [3.51, 1.493, 7.977], [5.62, 2.829, 5.338], [5.017, 1.381, 7.443], [7.104, 9.986, 12.188], [6.183, 4.468, 11.122], [8.871, 6.285, 5.679], [4.283, 6.701, 10.2], [0.96, 0.942, 10.124], [7.275, 6.494, 6.02], [5.429, 6.047, 11.095], [0.18, 5.339, 14.323], [2.263, 4.556, 7.275], [8.531, 4.134, 7.605], [7.276, 4.893, 12.228], [10.399, 9.663, 6.542], [6.222, 5.468, 5.266], [3.064, 0.186, 8.786], [1.18, 8.059, 12.685], [7.186, 9.444, 6.601], [7.11, 1.164, 19.671], [3.532, 9.893, 23.338], [3.381, 0.956, 19.625], [8.749, 7.705, 19.162], [8.769, 2.246, 21.337], [7.028, 7.453, 23.293], [7.034, 9.896, 23.341], [5.28, 3.494, 22.921], [5.381, 2.478, 19.217], [7.031, 0.835, 21.816], [-0.048, 8.808, 19.637], [8.821, 3.692, 17.552], [3.53, 2.2, 23.288], [0.164, 2.344, 16.252], [3.535, 6.08, 21.815], [8.782, -0.284, 21.527], [1.917, 9.137, 17.986], [3.529, 4.643, 23.346], [-0.009, 1.031, 19.747], [1.775, 2.24, 21.336], [0.035, 4.64, 23.35], [8.776, 7.494, 21.335], [5.284, -0.283, 21.524], [7.111, 6.298, 19.71], [1.122, 6.593, 17.445], [4.562, 8.873, 17.89], [1.825, 2.517, 19.234], [7.162, 8.75, 18.828], [9.6, 8.75, 17.185], [5.284, 8.745, 22.913], [5.277, 2.243, 21.333], [1.648, 7.55, 19.218], [7.03, 4.645, 23.35], [7.114, 4.974, 18.049], [3.817, 0.436, 15.782], [0.025, 2.198, 23.291], [8.778, 3.495, 22.925], [3.514, -0.008, 17.723], [5.283, 4.964, 21.531], [7.076, 3.661, 19.544], [7.031, 6.083, 21.821], [1.572, 1.193, 17.613], [5.726, 3.589, 17.351], [1.785, 8.742, 22.913], [0.035, 6.077, 21.818], [8.74, 2.301, 19.229], [3.487, 6.726, 19.523], [1.791, 7.489, 21.329], [7.024, 2.202, 23.293], [3.538, 7.451, 23.286], [8.783, 4.968, 21.538], [0.164, 10.204, 18.208], [3.531, 0.831, 21.813], [-0.129, 4.99, 18.116], [0.062, 6.251, 19.714], [5.213, 1.142, 17.758], [0.015, 3.575, 19.556], [0.04, 7.448, 23.285], [6.547, 1.579, 15.116], [1.783, 4.962, 21.528], [8.782, 8.746, 22.918], [1.271, 3.704, 17.348], [9.372, 1.179, 17.482], [0.033, 9.889, 23.344], [5.458, 7.604, 19.081], [4.975, 2.162, 15.927], [3.539, 3.498, 19.077], [1.78, -0.286, 21.524], [0.03, 0.83, 21.818], [1.781, 3.494, 22.921], [10.2, 3.964, 15.041], [5.284, 7.492, 21.329], [7.93, 3.11, 13.872], [0.278, 7.738, 15.846], [1.409, 1.594, 14.902], [7.426, 9.964, 16.176], [8.593, 7.115, 12.199], [3.22, 4.729, 12.991], [4.22, 3.672, 14.945], [5.717, 6.352, 17.556], [5.74, 0.271, 12.564], [3.466, 5.221, 16.926], [1.455, 2.956, 11.753], [3.308, 9.641, 13.631], [9.491, 1.054, 14.815], [4.992, 1.582, 11.251], [0.682, 0.48, 12.689], [1.607, 5.891, 14.794], [8.756, 6.234, 17.713]]}, "run_times": ["melt and quench of 2 cells with the learned potential PET-MAD, 64 runs (161 atoms): 2,143 to 4,355 s each on 4 vCPUs (AMD EPYC, Intel Xeon).", "r²SCAN relaxation, 127 runs (161 atoms): 105 to 1,159 s each on 16 vCPUs (AMD EPYC, Intel Xeon).", "HSE06 single point, 4 runs (161 atoms): 403 to 1,160 s each on 16 vCPUs (AMD EPYC, Intel Xeon)."]}